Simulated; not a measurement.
{"formula": "Pb2CdUO6", "space_group": "P2_1/c", "property": "refractive index and optical absorption", "method": {"name": "r²SCAN by independent particles, moved to HSE06's gap, without excitons, local fields, phonons or spin–orbit coupling", "program": "dft", "known_error": "In our tests on 54 crystals with direct gaps over 1.2 eV, it missed the refractive index measured below the gap by 3% on average, while Abbe numbers were about a quarter too high, and absorption near the edge was often only half the measured."}, "notes": ["The onsets share the error of HSE06's gap. In our three tests on gaps that end in an empty f level, HSE06 without spin–orbit coupling lay 0 to 1.1 eV above the measured optical gap.", "The remaining notes are on the crystal's structure and ground state.", "Where empty 5f levels set the gap, that in r²SCAN can be far narrower than a hybrid functional's, and we haven't tested it against measurement.", "With spin–orbit coupling a gap in r²SCAN is usually too narrow, so it needn't be nearer the real one than the gap without."], "caution": "Some of these results are doubtful; see the notes after them.", "values": {"refractive_index_at_long_wavelengths": 2.27, "electronic_permittivity": 5.17, "refractive_index_at_589_nm": 2.36, "refractive_index_at_589_nm_by_polarisation": {"nearly perpendicular to the ab plane": 2.32, "along b": 2.36, "at 7° from a": 2.4}, "birefringence_at_long_wavelengths": 0.073, "birefringence_at_589_nm": 0.08, "abbe_number": 20, "onset_of_direct_absorption_at_1_per_μm_eV": 3.37, "onset_above_band_gap_eV": 0.12, "onset_of_direct_absorption_at_10_per_μm_eV": 4.37, "direct_absorption_at_589_nm_per_μm": 0, "efficiency_of_an_ideal_solar_cell_0.5_μm_thick_by_direct_absorption_percent": 1.9}, "structure": {"cell": {"a": 5.884, "b": 6.1, "c": 10.408, "beta": 124.46}, "sites": [["Pb", "4e", 0.2453, 0.0462, 0.7341], ["Cd", "2a", 0, 0, 0], ["U", "2d", 0.5, 0, 0.5], ["O", "4e", 0.1672, 0.1742, 0.4751], ["O", "4e", 0.2774, 0.7255, 0.4518], ["O", "4e", 0.3497, 0.0415, 0.2577]], "relaxed_in": "r²SCAN", "starting_structure": "a calculated one from the Materials Project"}, "ground_state": {"method": "r²SCAN", "program": "dft", "energy_above_hull_meV_per_atom": 20, "magnetic_order": "none"}, "notes_on_the_results": {"notes": ["Every transition is moved up by 1.35 eV, which makes the least direct gap 3.26 eV, as in HSE06. That is also its band gap, to within 0.02 eV.", "The transition across r²SCAN's least direct gap, at Γ, is forbidden or nearly so: its Kane energy 2|p|²/m is under 0.01 eV. The first transition at that point whose mean Kane energy is 1 eV or more lies 1.89 eV higher.", "The polarisations' onsets lie close together: their spread, from where one reaches 1 per μm to where all do, is 0.05 eV.", "Up to 10 eV, the mean ε₂, smoothed by 0.1 eV, has a peak of 8.1 at 7.6 eV.", "With an empty 5f shell, the real absorption can begin far under HSE06's gap. UO₃'s begins about 1 eV under it (Wei et al., Chem. Sci. 16, 6744, 2025), and uranyl salts absorb from 2.5 eV (Skrodzki et al., Sci. Rep. 8, 11629, 2018), though our HSE06 gives UO₂F₂ a gap of 5.0 eV. If p, d or f levels of Pb and uranium form a band edge, spin–orbit coupling mixes them, which can brighten a weak or forbidden transition, though not one that parity forbids. r²SCAN misplaces the f levels of uranium, so the transitions from or to them are unreliable.", "Spin–orbit coupling, which is left out, narrows the least direct gap by 0.23 eV, and may move the onsets by as much."]}, "run_times": {"this_property": ["HSE06 single point with band energies (20 atoms, 36 k-points, bands at 9 k-points): 4.4 min on 16 vCPUs (AMD EPYC).", "r²SCAN single point with independent-particle optics, 2 runs (20 atoms, 60 k-points): 33 s (1 k-point for the optics, 54 empty bands) and 9.4 min (89 empty bands, k·p interpolation between the k-points) on 4 vCPUs (AMD EPYC).", "Together these used 1.8 vCPU-hours."]}}